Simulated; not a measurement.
{"material": "amorphous Hf₅₂Al₃₅Ti₁₃ oxide", "family": "amorphous high-κ oxides", "design": {"base": "Hf", "second": "Ti", "second_percent": 13, "third": "Al", "third_percent": 35, "fourth": null, "fourth_percent": 0, "nitrogen": 0}, "nominal_atomic_percent": {"Al": 12.39, "Hf": 18.41, "O": 64.6, "Ti": 4.6}, "method": "One cell of this glass, which learned potentials quenched from the melt and DFT then relaxed. One cell's values scatter about the glass's. Springs kept the hot anions from pairing. So fast a quench leaves more disorder than a real glass has, and the composition may really crystallise or unmix. VASP then calculated the cells in r²SCAN+rVV10 at one k-point, without spin. A cell counts as relaxed if no force is over 0.15 eV/Å. A learned potential proposes how the ions follow a strain or a field, and directions in which it slides are pinned. That can leave one cell's modulus a fifth too high. The moduli are Voigt's averages, an upper bound. Neighbours are counted within 1.32 times the cation's usual distance to its three nearest anions, and their means are over the cations. The mean bond length averages each kind of bond's median. The formation energy is from the elements' crystals and molecules, whose runs had their own cutoff and k-meshes, with no correction. The electrons' responses are plain r²SCAN's. The spectrum is of independent electrons on a finer mesh, with the empty bands raised by HSE06's shift. Tauc's line is fitted where α is 30,000 to 200,000 per cm, and no gap is given where it ends well below the cells' lowest transitions. The index is at 633 nm, from ε∞ in a finite field, with that spectrum's dispersion.", "check_against_measurements": {"summary": "Against measurements on dense films and bulk glasses of oxides and oxynitrides, this method's mean error, and its root-mean-square error in a change, were: density 1% low and 5% (45 cases); Young's modulus 18% low and 21% (29 cases); index 1% high and 3% (34 cases); dielectric constant κ 3% low and 37% (76 cases); Tauc gap 13% low and 23% (31 cases, and 1 with no value). Over amorphous materials of all sorts, they were 1% high and 2% for 50 bond lengths, and 1% high and 13% for 53 coordination numbers. No formation energy or thermal conductivity was compared.", "properties": {"density": {"bar": "met", "least_change_taken_as_resolved": "12%"}, "Young's modulus": {"bar": "missed, with an error in a change of 21% (23% among films), against a bar of 11% and 64% for predicting no change", "least_change_taken_as_resolved": "26%"}, "refractive index": {"bar": "missed, with an error in a change of 4.1% among films, against a bar of 3.5% and 19% for predicting no change", "least_change_taken_as_resolved": "7%"}, "dielectric constant κ": {"bar": "missed, with an error in a change of 37% (45% among films), against a bar of 15% and 90% for predicting no change", "least_change_taken_as_resolved": "57%"}, "Tauc gap": {"bar": "missed, with an error in a change of 23%, against a bar of 9% and 39% for predicting no change", "least_change_taken_as_resolved": "26%"}, "mean bond length": {"bar": "missed, with an error in a change of 2.7% among films, against a bar of 2% and 22% for predicting no change", "least_change_taken_as_resolved": "4%"}, "mean coordination number": {"bar": "missed, with an error in a change of 13% (15% among films), against a bar of 10% and 69% for predicting no change", "least_change_taken_as_resolved": "17%"}}}, "atoms_in_the_cell": {"Al": 12, "Hf": 18, "O": 64, "Ti": 5}, "density_g_per_cm3": 7.029, "youngs_modulus_gpa": 108.45, "mean_coordination": 5.771, "mean_bond_length_angstrom": 1.996, "formation_energy_ev_per_atom": -3.503, "static_dielectric_constant": 18.682, "refractive_index": 2.033, "tauc_gap_ev": 4.357, "bulk_modulus_gpa": 140.274, "shear_modulus_gpa": 39.547, "electronic_dielectric_constant": 4.01, "hse06_gap_between_levels_at_gamma_ev": 4.477, "failures": [], "structure_from_the_learned_potential": {"cubic_cell_side_angstrom": 10.454, "positions_angstrom": {"Al": [[0.977, 1.286, 0.696], [5.888, 6.614, 8.5], [2.644, 0.735, 2.835], [0.214, 5.173, 2.93], [0.098, 9.079, 7.623], [2.293, 3.855, 1.967], [3.502, 5.001, 4.221], [1.311, 6.181, 10.409], [2.615, 3.817, 6.644], [4.569, 2.43, 8.679], [3.679, 4.971, 9.441], [6.25, 6.037, 3.555]], "Hf": [[10.376, 0.373, 5.277], [0.328, 8.35, 2.101], [8.786, 6.291, 8.67], [8.172, 1.712, 7.958], [5.041, 9.904, 8.287], [3.109, 7.872, 4.087], [9.577, 3.695, 0.176], [3.264, 0.546, 5.793], [6.546, 4.062, 0.57], [2.842, 9.326, 0.239], [1.45, 1.639, 8.207], [3.25, 7.329, 7.446], [0.632, 6.495, 5.676], [8.306, 9.359, 9.75], [6.161, 4.251, 6.342], [5.035, 7.273, 1.266], [8.88, 1.886, 2.78], [7.823, 9.283, 2.754]], "O": [[5.305, 0.039, 6.316], [9.733, 1.359, 1.145], [9.112, 8.781, 1.155], [6.11, 2.259, 5.163], [5.248, 8.003, 7.615], [3.409, 8.936, 5.691], [7.024, 0.0, 8.543], [1.359, 7.979, 0.272], [0.27, 3.774, 1.899], [9.721, 8.107, 8.875], [7.13, 10.188, 0.949], [7.296, 7.627, 9.297], [9.012, 7.693, 3.613], [8.122, 3.459, 1.83], [4.473, 6.412, 3.664], [6.077, 5.487, 1.841], [8.057, 2.662, 9.684], [2.551, 4.932, 0.566], [9.675, 9.038, 6.019], [3.964, 0.036, 1.818], [9.879, 5.103, 4.49], [6.16, 4.34, 4.162], [1.239, 7.732, 7.121], [9.96, 2.33, 4.457], [0.636, 2.589, 9.834], [4.96, 8.944, 0.074], [7.173, 0.804, 3.318], [4.53, 5.539, 7.66], [0.261, 6.364, 1.661], [2.965, 3.418, 8.353], [1.766, 0.157, 4.316], [3.903, 3.811, 2.896], [8.199, 3.624, 6.429], [3.298, 7.992, 2.008], [1.445, 10.112, 1.751], [4.937, 1.031, 9.797], [8.043, 5.142, 10.255], [2.482, 6.255, 8.974], [3.184, 8.977, 8.686], [4.017, 4.026, 5.607], [3.969, 1.341, 4.03], [2.044, 2.211, 6.179], [7.068, 5.525, 7.764], [9.272, 6.567, 6.631], [10.404, 5.329, 9.566], [7.187, 9.137, 4.786], [2.785, 6.37, 5.509], [6.95, 6.445, 5.139], [6.421, 7.82, 2.592], [8.301, 0.825, 6.036], [9.593, 10.301, 3.459], [5.741, 2.308, 1.713], [1.9, 4.968, 3.44], [1.195, 10.41, 6.977], [4.885, 3.68, 9.921], [3.621, 1.046, 7.794], [1.879, 0.462, 9.85], [6.036, 2.7, 7.684], [2.14, 2.09, 1.82], [5.025, 6.2, 10.03], [10.141, 2.281, 7.225], [1.019, 4.645, 6.495], [9.557, 0.14, 8.627], [1.131, 7.697, 3.974]], "Ti": [[8.275, 7.695, 5.264], [5.27, 2.743, 3.523], [5.488, 0.586, 0.983], [6.735, 0.52, 5.241], [9.865, 3.621, 5.822]]}}, "structure_relaxed_by_dft": {"cubic_cell_side_angstrom": 10.428, "positions_angstrom": {"Al": [[0.978, 1.274, 0.684], [5.897, 6.595, 8.497], [2.647, 0.729, 2.821], [0.189, 5.157, 2.922], [0.108, 9.064, 7.611], [2.284, 3.847, 1.969], [3.478, 5.009, 4.207], [1.313, 6.165, 10.365], [2.589, 3.803, 6.623], [4.55, 2.41, 8.656], [3.663, 4.94, 9.42], [6.229, 6.049, 3.559]], "Hf": [[10.353, 0.344, 5.244], [0.346, 8.32, 2.084], [8.777, 6.281, 8.663], [8.122, 1.733, 7.93], [5.051, 9.874, 8.262], [3.094, 7.882, 4.072], [9.552, 3.69, 0.177], [3.258, 0.546, 5.787], [6.529, 4.062, 0.564], [2.843, 9.298, 0.223], [1.427, 1.637, 8.191], [3.263, 7.309, 7.409], [0.616, 6.497, 5.653], [8.318, 9.348, 9.734], [6.124, 4.275, 6.336], [5.009, 7.236, 1.279], [8.893, 1.889, 2.761], [7.811, 9.252, 2.743]], "O": [[5.3, 0.048, 6.295], [9.699, 1.338, 1.111], [9.087, 8.727, 1.158], [6.099, 2.268, 5.14], [5.262, 7.978, 7.596], [3.407, 8.911, 5.699], [7.024, 0.006, 8.532], [1.361, 7.955, 0.251], [0.235, 3.73, 1.924], [9.715, 8.09, 8.86], [7.112, 10.15, 0.947], [7.288, 7.62, 9.284], [8.963, 7.636, 3.637], [8.084, 3.433, 1.821], [4.448, 6.413, 3.626], [6.087, 5.482, 1.847], [8.019, 2.677, 9.663], [2.539, 4.918, 0.565], [9.637, 9.005, 6.011], [3.955, 0.031, 1.806], [9.834, 5.077, 4.478], [6.128, 4.356, 4.168], [1.245, 7.727, 7.088], [9.942, 2.294, 4.47], [0.644, 2.593, 9.823], [4.951, 8.894, 0.077], [7.193, 0.803, 3.303], [4.554, 5.518, 7.62], [0.253, 6.334, 1.641], [2.951, 3.411, 8.329], [1.783, 0.122, 4.292], [3.893, 3.822, 2.884], [8.146, 3.604, 6.389], [3.257, 7.981, 1.998], [1.442, 10.093, 1.729], [4.927, 1.013, 9.772], [8.039, 5.149, 10.257], [2.486, 6.232, 8.932], [3.189, 8.96, 8.649], [3.991, 4.019, 5.587], [3.97, 1.33, 4.013], [2.024, 2.201, 6.155], [7.069, 5.49, 7.779], [9.242, 6.537, 6.62], [10.394, 5.306, 9.524], [7.165, 9.127, 4.772], [2.781, 6.365, 5.472], [6.876, 6.438, 5.174], [6.391, 7.809, 2.605], [8.286, 0.816, 6.026], [9.598, 10.242, 3.425], [5.717, 2.298, 1.713], [1.876, 4.96, 3.425], [1.189, 10.391, 6.939], [4.86, 3.648, 9.904], [3.611, 1.043, 7.771], [1.891, 0.467, 9.815], [6.019, 2.68, 7.663], [2.13, 2.088, 1.82], [5.023, 6.156, 10.01], [10.097, 2.331, 7.247], [1.022, 4.651, 6.459], [9.564, 0.152, 8.599], [1.12, 7.685, 3.954]], "Ti": [[8.223, 7.675, 5.28], [5.256, 2.752, 3.524], [5.483, 0.587, 0.985], [6.725, 0.528, 5.218], [9.827, 3.614, 5.817]]}}, "run_times": ["melt and quench on the learned potential PET-MAD-S 1.6 (with VASP's single points, to correct its pressure), 6 runs (96 to 99 atoms): 5,715 to 6,607 s each on 4 vCPUs (AMD EPYC, Intel Xeon).", "r²SCAN+rVV10 relaxation in VASP, 6 runs (96 to 99 atoms): 305 to 5,343 s each on 16 vCPUs (AMD EPYC, Intel Xeon).", "r²SCAN response to a field in VASP, 4 runs (96 to 99 atoms): 705 to 1,141 s each on 16 vCPUs (AMD EPYC, Intel Xeon).", "r²SCAN+rVV10 force constants in VASP, 4 runs (96 to 99 atoms): 689 to 1,286 s each on 16 vCPUs (AMD EPYC, Intel Xeon).", "r²SCAN+rVV10 elastic constants in VASP, 6 runs (96 to 99 atoms): 927 to 1,545 s each on 16 vCPUs (AMD EPYC, Intel Xeon).", "HSE06 levels in VASP, 4 runs (96 to 99 atoms): 115 to 273 s each on 16 vCPUs (AMD EPYC, Intel Xeon).", "r²SCAN optical spectrum in VASP, 4 runs (96 to 99 atoms): 536 to 832 s each on 16 vCPUs (AMD EPYC, Intel Xeon)."]}